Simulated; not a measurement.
{"formula": "Mg2Si2As3P", "space_group": "C2", "property": "point defect", "of": {"defect": "Eu on Mg's site"}, "method": {"name": "r²SCAN supercell at one k-point, searched from several starting structures in PBEsol, corrected for its size, and set against HSE06's band edges", "program": "VASP 6.6.1, with our DFT code for the band edges and the permittivity, and pydefect 0.10.1 for the correction", "known_error": "Levels of a 4f shell weren't checked against measurement, but in r²SCAN Eu's lay 1.1 and 2.9 eV nearer the valence band, in two crystals, than an empirical model of spectra puts them; formation energies were 0.5 eV off for Schottky and Frenkel pairs, nearly all in halides, and a like calculation of neutral oxygen vacancies was 0.8 eV off."}, "notes": ["Charges from +5 to −3 were calculated, in a supercell of 48 atoms whose images lie 10.7 Å apart. There, at one mean-value k-point, away from Γ, VASP relaxed 36 defect structures with PBEsol, and then, with r²SCAN, the best at each charge that the defect held. A relaxation stops, often at its first step in the second functional, once it is predicted to gain under 4 meV more in the first or 8 meV in the second, and that gain is counted. One that runs out of steps may have up to 50 meV left. The size correction (after Kumagai and Oba) uses a static permittivity of 10.6 to 10.9 by axis.", "The remaining notes are on the crystal's structure and ground state.", "The gap in r²SCAN is typically 20 to 30% too narrow, by our tests."], "caution": "Some of these results are doubtful; see the notes after them.", "values": {"host_band_gap_eV": 1.84, "stable_charges": [1, 0], "further_charges_may_be_stable": true, "transition_levels": [{"charges": "+1/0", "above_valence_band_eV": 0.6, "below_conduction_band_eV": 1.23}], "formation_energy_with_fermi_level_at_valence_band_top_eV": {"+3": 1.32, "+2": 1.56, "+1": 0.96, "0": 1.57, "-1": 3.81, "-2": 6.14}, "formation_energy_with_fermi_level_in_mid_gap_eV": 1.57, "growth_for_these_energies": {"favours_the_defect": "most", "chemical_potentials_from_elements_at_0_K_eV": {"Eu": -2.88, "Mg": -1.35}, "in_equilibrium_with": ["solid MgSiAs₂ from the Materials Project", "solid SiAs (structure by analogy)", "solid SiAs₂ from the Materials Project", "solid EuMg₂As₂ from the Materials Project"]}, "unpaired_electrons": {"+1": 6, "0": 7}, "capture_of_a_carrier": {"charge_before": 1, "captures": "electron", "zero_phonon_line_eV": 1.23, "relaxation_energy_eV": 0.15, "mean_phonon_energy_meV": 29, "huang_rhys_factor": null, "classical_barrier_to_nonradiative_capture_eV": 2.0, "emission_peak_if_radiative_eV": 1.09, "emission_width_at_300_K_eV": 0.22}}, "structure": {"cell": {"a": 12.021, "b": 5.885, "c": 5.848, "beta": 118.53}, "sites": [["Mg", "4c", 0.1212, 0, 0.8647], ["Si", "4c", 0.123, 0.4879, 0.3784], ["As", "2a", 0, 0.7034, 0], ["As", "4c", 0.2501, 0.7409, 0.7149], ["P", "2b", 0, 0.2853, 0.5]], "relaxed_in": "r²SCAN", "starting_structure": "a calculated one from the Open Quantum Materials Database"}, "ground_state": {"method": "r²SCAN", "program": "our DFT code", "energy_above_hull_meV_per_atom": 2, "magnetic_order": "none"}, "notes_on_the_results": {"notes": ["Aligned by the mean electrostatic potential, HSE06's valence-band top lies 0.24 eV below r²SCAN's, and its conduction-band bottom 0.07 eV above r²SCAN's, whose gap is 1.52 eV with the supercell's settings. Unless it is said below, a deep level stays put while those edges move, so its depth changes by that edge's shift.", "No negative state was found to be stable in the gap (though the crossing (0/−1) lies only 0.40 eV inside the conduction band).", "At a charge of +1, with six unpaired electrons and 94% of the atoms' spin on one Eu, it has 1 P at 2.73 Å and 3 As at 2.81 to 2.99 Å, where Mg had 1 P at 2.55 Å and 3 As at 2.61 Å, and lies 0.8 Å off the site. At a charge of 0, with seven unpaired electrons and 99% of the atoms' spin on one Eu, it has 1 P at 2.79 Å and 3 As at 2.87 to 2.96 Å, where Mg had 1 P at 2.55 Å and 3 As at 2.61 Å, and lies 0.7 Å off the site.", "These energies put the crystal 2 meV per atom above its competing phases of other formulas, which is within the functional's error, so it is taken as level with them, which narrows the chemical potentials' range or fixes them.", "At a charge of +1 the defect can capture an electron from the conduction-band bottom, which frees 1.23 eV. The atoms then move, by 4.5 amu^½ Å in mass-weighted distance, and give 0.15 eV to phonons, so the emission peaks at 1.09 eV. Of that relaxation, 0.04 eV is the correction for the cell's size, mostly for the ions' polarisation beyond it. The motion and its forces are only those within the cell. By the forces that set off that motion, the phonons' mean energy is 29 meV, and so the Huang–Rhys factor is 5.1. That makes the band 0.15 eV wide at half its height in the cold, and 0.22 eV at 300 K. The two states' parabolas cross 2.0 eV up, which is the classical barrier to capture without light. Any error in HSE06's gap passes into these energies. Stiff modes rule the phonons' mean energy, and far softer ones the atoms' motion, so that Huang–Rhys factor can't be trusted. This isn't the light of a transition within Eu's own d or f shells, which wasn't calculated. In our tests in GaN, this method's emission peaks were 0.15 to 0.9 eV too low.", "At a charge of +5 and +3 at least one starting structure didn't settle, or rearranged the whole cell, and is left out. Where Eu has a partly filled d or f shell, its levels are less sure, since r²SCAN misplaces such a shell. At a charge of +2 a state with seven unpaired electrons lay lowest in PBEsol, but had some of its charge in a band. So the one that was kept, with five unpaired electrons, may be an excited state, and that charge more stable than it seems. Spin–orbit coupling is left out, though it is strong in the f shell of Eu.", "With the Fermi level at the valence-band top, the formation energy is 3.64 eV at a charge of +5, 2.29 eV at +4 and 9.03 eV at −3. By these runs those charges are never stable, and in a larger cell the defect may not keep them.", "At a charge of +2, where it isn't stable, the last carriers may be the band's own, which only so small a cell holds near the defect. Each charge's spin was set by Hund's rule. Only the nearest neighbours are listed, so longer bonds may be left out."]}, "run_times": {"this_property": ["Our DFT code, r²SCAN single point (8 atoms, 60 k-points): 12 s on 4 vCPUs (Intel Xeon Platinum 8259CL).", "Our DFT code, HSE06 single point with band energies (8 atoms, 60 k-points, bands at 4 k-points): 65 s on 16 vCPUs (AMD EPYC).", "Our DFT code, r²SCAN single point with band energies (8 atoms, 5×5×5 k-mesh, bands at 4 k-points): 11 s on 4 vCPUs (AMD EPYC).", "Our DFT code, r²SCAN DFPT Γ-point phonons, permittivity and Born charges with their ground state (8 atoms, 75 k-points, further k-points of its own for the field's response): 75 s on 4 vCPUs (Intel Xeon 6975P-C).", "pydefect, finite-size charge corrections, 43 runs: 1 to 4 s each on 4 vCPUs, summing to 1.7 min.", "Its runs, timed or not, include those on the perfect crystal, and any on an element, but not those behind its hull of competing phases."]}}